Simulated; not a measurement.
{"formula": "MnPd9Pt2", "space_group": "P4/mmm", "property": "plasma frequency and Fermi velocity", "method": {"name": "r²SCAN", "program": "The DFT code and BoltzTraP2 26.3.1", "known_error": "In our tests on 28 metals, its plasma frequencies missed the measured ones by 13% in the median and were mostly too high, most of all in the magnets Fe and FeSn, at 1.7 and 2.6 times the measured."}, "notes": ["BoltzTraP2 interpolated the bands from 760 irreducible k-points. The sums over the Fermi surface are at 300 K, without spin–orbit coupling. The plasma frequency is Drude's, unscreened. All electrons are taken to have one mean free path λ, which isn't calculated. Correlations that make electrons heavier are left out.", "These are the figures of the magnetic order that is given, and can change much with that order.", "The remaining notes are on the crystal's structure and ground state.", "r²SCAN can give a metal moments that are too large, or that the real one lacks, and can choose the wrong order."], "values": {"plasma_frequency_eV": 4.85, "rms_fermi_velocity_1e5_m_per_s": 3.49, "resistivity_times_mean_free_path_1e-16_ohm_m2": 9.81, "lowest_plasma_frequency_eV": 4.28, "highest_plasma_frequency_eV": 5.12, "resistivity_times_mean_free_path_along_best_axis_1e-16_ohm_m2": 8.73, "resistivity_times_mean_free_path_along_worst_axis_1e-16_ohm_m2": 13.0, "spin_polarisation_of_current_percent": 37}, "structure": {"cell": {"a": 3.89, "c": 11.867}, "sites": [["Mn", "1a", 0, 0, 0], ["Pd", "1c", 0.5, 0.5, 0], ["Pd", "2e", 0, 0.5, 0.5], ["Pd", "2h", 0.5, 0.5, 0.3302], ["Pd", "4i", 0, 0.5, 0.1642], ["Pt", "2g", 0, 0, 0.3358]], "relaxed_in": "r²SCAN", "starting_structure": "a calculated one from the Alexandria database"}, "ground_state": {"method": "r²SCAN", "program": "dft", "energy_above_hull_meV_per_atom": 19, "magnetic_order": "ferromagnetic"}, "notes_on_the_results": {"notes": ["The plasma frequency is 5.12 eV in the ab plane and 4.28 along c, with a root mean square of 4.85.", "The resistivity times λ is 8.73 × 10⁻¹⁶ Ω m² in the ab plane and 13.0 along c, with a harmonic mean of 9.81.", "The mean plasma frequency is 4.01 eV for the majority spin and 2.73 eV for the minority spin, which add in squares. In these sums the two spins have 0.34 and 0.76 states per eV and atom, with root-mean-square velocities of 5.18 and 2.36 × 10⁵ m/s. With one relaxation time, the current's spin polarisation is 37%, in favour of the majority spin."]}, "run_times": {"this_property": ["r²SCAN single point with band energies, 9 runs (12 atoms, 648 k-points, spin-polarised): from 29 s (bands at 56 k-points) to 63 s (bands at 320 k-points) on 16 vCPUs (AMD EPYC), summing to 6.1 min.", "BoltzTraP2, band interpolation and Boltzmann transport, 4 runs (12 atoms): from 20 s (29 bands, 56 irreducible k-points) to 31 s (30 bands, 760 irreducible k-points) on 4 vCPUs (AMD EPYC), summing to 1.7 min.", "Together these used 1.7 vCPU-hours."]}}